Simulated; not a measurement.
{"stack_from_the_bottom_up": "Ru(0001) | 4 atomic planes of Ti(0001) | RuAl(110)", "subject": "The electrical resistance and the adhesion of a thin crystalline layer between two conductors, as at the floor of a via in a chip's wiring.", "series": ["Ru(0001) | 4 atomic planes of Ti(0001) | another conductor (what changes is that conductor, and with it the match of the lattices)", "RuAl(110) | 4 atomic planes of Ti(0001) | another conductor (what changes is that conductor, and with it the match of the lattices)", "Liners between Ru(0001) and RuAl(110) (what changes is the liner, which is one sheet, a film of about 1 nm, or a few such films)"], "method": {"structure": "Plane-wave PAW r²SCAN in our DFT code, at 0 K, with a smooth cutoff centred on 450 eV and no spin–orbit coupling. The slab has 160 atoms and 76 Å², with vacuum beyond it and a dipole correction. Its crystals share one plane lattice, at which each bulk was relaxed along the normal. Each lead's outer planes keep that bulk's spacing, and the upper ones move as one block. The rest was relaxed with 10 k-points in the plane and 0.2 eV of Gaussian smearing, without spin.", "search": "The learned potentials PET-MAD-XS and PET-MAD proposed forms, in 360 relaxations and short anneals. Those varied each crystal's translation and twin, and the number of each lead's atoms at its face (by whole formula units), which come from or go to its bulk. 2 of 2 independent searches ended within 0.01 J/m² of PET-MAD's lowest. r²SCAN relaxed 4 forms, and the lowest that kept both leads' crystals whole is given. The faces, their terminations and orientation, and the repeat were chosen, and not searched. The interfaces were kept sharp, so mixing and reaction weren't tried.", "resistance": "Landauer transmission at zero bias between two semi-infinite perfect crystals, from plane-wave PAW DFT in our DFT code, in r²SCAN, PBEsol and LAK (the meta-GGA of Lebeda, Aschebrock and Kümmel), all on one structure. The junction's potential comes from a slab of 280 atoms, with about 15 Å or more of each crystal, k-points that span 38 Å or more, a Gaussian smearing of 0.1 eV and no search for lower electronic states. Each crystal's potential comes from a bulk run of its own. The plane waves fade out smoothly around 450 eV in r²SCAN, 360 eV in PBEsol and 570 eV in LAK. The conductance per area, G, is averaged over the electrons' energies at 300 K, with the atoms at rest, and is summed over 74 inequivalent k-points in r²SCAN, on a fixed mesh of 18×8. With G₁ and G₂ the perfect crystals' ballistic conductances, the specific resistance is 1/G − (1/G₁ + 1/G₂)/2, a formula that takes the arriving electrons' directions to be randomised. 1 fΩ m² is 10⁻¹⁵ Ω m².", "adhesion": "The work of adhesion parts two materials. A bare lead is left with a perfect, pure face, for which any atoms come from or go to its bulk, and a film stays on its other side. Each half keeps the stack's plane lattice, and was shaken and relaxed by r²SCAN, with no search for reconstructions. The energies are single points with 22 k-points and 0.15 eV of smearing, extrapolated to none, each with a search for lower electronic states, which tries other magnetic orders in r²SCAN only. PBEsol and RPBE use r²SCAN's structures, scaled evenly to their own mean volume of the two leads."}, "checks_and_errors": {"resistance": "This method missed its lab check. On sharp joins of 27 pairs of elemental metals, the main method differed from the resistances measured in cold, mostly sputtered multilayers by a factor of 1.8 on average, with 16 too high, and several off by over threefold. A magnet counted by a quarter of the sum of its two spins' resistances. Without the 4 pairs that mix most in those samples the mean factor was 1.6. Where two pairs' measurements differ by over 75%, it ordered them rightly 83% of the time. Through a layer of h-BN it was many orders of magnitude under the one measurement, whose transferred sheet may not have been in clean contact. We found no usable measurement for a conducting liner, a residue or a compound's join. As a second code, SIESTA with TBtrans repeated 88 of our smaller junctions in PBEsol, on the same structures and by the same formula. Of those, 53 had a liner or residue, and 81 were drawn at random. It gave no result on 2 more. It hadn't finished 2 more. Our DFT code's whole resistance differed from SIESTA's by a median 1.9%, and by at most 17%.", "adhesion": "Works of adhesion missed our lab check, on 12 similar pairs, nearly all with Cu. Clean cells at 0 K differed from the measurements, most of which were made hot, by 99% of their size on average (10 too high).", "our_tests_of_these_stacks": "In 12 stacks, longer leads with refined k-points moved the resistance by under 4%, but by 9% through graphene. In eight, denser k-points moved the work by under 1%. Relaxing 4 Å more of each lead moved the work by up to 3%, and the resistance by up to 4% in six joins and by 5, 9 and 21% through three crystalline films. In 11 such stacks drawn at random, a search of twice the effort from another seed found a form over 0.01 J/m² lower once, by 0.08 J/m². The match matters more: Mo(001) | TiN(001) | Mo(001) had about three times the resistance and twice the adhesion with Mo[100] along TiN[110], atom for atom, as with their cube axes aligned, at 8:9 cells. ", "limits": "The film has no vacancies or grain boundaries, and its atoms are at rest, so it lacks a real film's own resistivity, and its resistance needn't rise with its thickness. A real liner is often amorphous, off its formula or oxidised. A small repeat has no widely spaced misfit dislocations, and fixes the crystals' orientation and strain."}, "layers_in_r²SCAN": {"lower Ru": {"crystal": "hcp", "surface_cells": 12, "principal_strains_in_the_plane_percent": [2.1, -2.5], "strain_along_the_normal_percent": 0.1}, "Ti": {"crystal": "hcp", "surface_cells": 10, "principal_strains_in_the_plane_percent": [3.7, -2.3], "height_from_its_lowest_atom_to_its_highest_A": 7.03, "mean_and_largest_distance_of_an_atom_from_its_crystal's_site_A": [0.09, 0.25], "least_angle_between_its_closest_rows_and_those_of_the_crystal_below_deg": 27}, "upper RuAl": {"crystal": "CsCl type", "surface_cells": 6, "principal_strains_in_the_plane_percent": [2.1, -1.8], "strain_along_the_normal_percent": 0.0, "least_angle_between_its_closest_rows_and_those_of_the_crystal_below_deg": 21}, "atoms_added_to_the_lower_and_the_upper_lead's_perfect_face": [0, 0]}, "resistance": {"by_method": {"r²SCAN": {"specific_resistance_fOhm_m2": 2.86, "conductance_per_fOhm_m2": 0.2836, "perfect_crystal's_ballistic_conductance_per_fOhm_m2": {"lower Ru": 1.68, "upper RuAl": 1.36}, "percent_of_channels_reflected": {"lower Ru": 83.1, "upper RuAl": 79.2}, "percent_that_must_reflect_for_want_of_a_channel_at_the_same_wavevector_of_this_cell": {"lower Ru": 23.0, "upper RuAl": 5.0}, "change_in_the_resistance_on_every_other_k_point_percent": -1.8}, "PBEsol": {"specific_resistance_fOhm_m2": 2.62, "conductance_per_fOhm_m2": 0.3042, "perfect_crystal's_ballistic_conductance_per_fOhm_m2": {"lower Ru": 1.67, "upper RuAl": 1.37}, "percent_of_channels_reflected": {"lower Ru": 81.8, "upper RuAl": 77.8}, "percent_that_must_reflect_for_want_of_a_channel_at_the_same_wavevector_of_this_cell": {"lower Ru": 23.0, "upper RuAl": 6.0}, "change_in_the_resistance_on_every_other_k_point_percent": -1.8}, "LAK": {"specific_resistance_fOhm_m2": 3.15, "conductance_per_fOhm_m2": 0.2622, "perfect_crystal's_ballistic_conductance_per_fOhm_m2": {"lower Ru": 1.69, "upper RuAl": 1.35}, "percent_of_channels_reflected": {"lower Ru": 84.5, "upper RuAl": 80.6}, "percent_that_must_reflect_for_want_of_a_channel_at_the_same_wavevector_of_this_cell": {"lower Ru": 24.0, "upper RuAl": 5.0}, "change_in_the_resistance_on_every_other_k_point_percent": -0.2}}, "range_across_methods_as_percent_of_their_mean": 18.3, "what_it_adds_to_a_via_of_10_by_10_nm_in_r²SCAN_ohm": 28.6}, "adhesion": {"lower Ru | Ti": {"work_of_adhesion_J_m2": {"r²SCAN": 5.08, "PBEsol": 5.37, "RPBE": 4.42}, "work_functions_of_the_parted_faces_in_r²SCAN_eV": {"lower half": 4.98, "upper half": 4.02}}, "Ti | upper RuAl": {"work_of_adhesion_J_m2": {"r²SCAN": 4.51, "PBEsol": 4.74, "RPBE": 3.93}, "work_functions_of_the_parted_faces_in_r²SCAN_eV": {"lower half": 4.02, "upper half": 4.78}}}, "with_copper_for_comparison": {"Cu(111) | 4 atomic planes of Ti(0001) | Cu(111)": {"specific_resistance_fOhm_m2": {"r²SCAN": 4.98, "PBEsol": 4.11, "LAK": 5.56}, "work_of_adhesion_J_m2": {"r²SCAN": 3.36, "PBEsol": 3.64, "RPBE": 2.73}}}, "bonds_and_charges_in_r²SCAN": {"lower Ru | Ti": {"spacing_of_the_two_first_layers_A": 2.15, "their_ranges_of_heights_A": [0.06, 0.12], "pairs_of_the_two_materials": {"Ru-Ti": {"shortest_A": 2.35, "within_3.48_A": {"per_nm2": 50.2, "mean_A": 2.84}}}, "atoms_at_the_interface": {"lower Ru": {"Ru": {"atoms": 12, "mean_hirshfeld_moment_muB": 0.0}}, "Ti": {"Ti": {"atoms": 10, "mean_hirshfeld_moment_muB": 0.0}}}}, "Ti | upper RuAl": {"spacing_of_the_two_first_layers_A": 2.27, "their_ranges_of_heights_A": [0.12, 0.53], "pairs_of_the_two_materials": {"Ti-Al": {"shortest_A": 2.62, "within_3.19_A": {"per_nm2": 15.9, "mean_A": 2.85}}, "Ti-Ru": {"shortest_A": 2.32, "within_3.48_A": {"per_nm2": 29.1, "mean_A": 2.89}}}, "atoms_at_the_interface": {"Ti": {"Ti": {"atoms": 10, "mean_hirshfeld_moment_muB": 0.0}}, "upper RuAl": {"Ru": {"atoms": 6, "mean_hirshfeld_moment_muB": 0.0}, "Al": {"atoms": 6, "mean_hirshfeld_moment_muB": 0.0}}}}, "the leads' deeper relaxed planes": {"lower Ru": {"Ru": {"atoms": 24, "mean_hirshfeld_moment_muB": 0.0}}, "upper RuAl": {"Ru": {"atoms": 12, "mean_hirshfeld_moment_muB": -0.03}, "Al": {"atoms": 12, "mean_hirshfeld_moment_muB": 0.0}}}}, "notes": ["In RPBE the program warned that its search may have missed a lower electronic state of the upper half of cut 1.", "In RPBE the program warned that its search may have missed a lower electronic state of the lower half of cut 2.", "r²SCAN found moments of up to 0.3 μB in the stack, 1.4 μB in the upper half of cut 1, 1.4 μB in the lower half of cut 2 and 0.5 μB in the upper half of cut 2, counting the slab's far faces.", "PBEsol found moments of up to 0.4 μB in the upper half of cut 1 and 0.4 μB in the lower half of cut 2, counting the slab's far faces.", "RPBE found moments of up to 1.1 μB in the upper half of cut 1 and 1.0 μB in the lower half of cut 2, counting the slab's far faces."], "structure": {"about": "The relaxed slab. Its first 24 atoms and its next 24 are perfect crystal, which the lower and the upper lead continue.", "cell_A": [[5.274, 0.0, 0.0], [0.0, 14.3435, 0.0], [0.0, 0.0, 42.0]], "atoms_A": [["Ru", 0.0, 0.008, 8.634], ["Ru", 3.955, 2.399, 8.634], ["Ru", 2.637, 4.79, 8.634], ["Ru", 1.318, 7.18, 8.634], ["Ru", 0.0, 9.571, 8.634], ["Ru", 3.955, 11.961, 8.634], ["Ru", 2.637, 0.008, 8.634], ["Ru", 1.318, 2.399, 8.634], ["Ru", 0.0, 4.79, 8.634], ["Ru", 3.955, 7.18, 8.634], ["Ru", 2.637, 9.571, 8.634], ["Ru", 1.318, 11.961, 8.634], ["Ru", 1.318, 13.538, 6.5], ["Ru", 0.0, 1.585, 6.5], ["Ru", 3.955, 3.976, 6.5], ["Ru", 2.637, 6.366, 6.5], ["Ru", 1.318, 8.757, 6.5], ["Ru", 0.0, 11.148, 6.5], ["Ru", 3.955, 13.538, 6.5], ["Ru", 2.637, 1.585, 6.5], ["Ru", 1.318, 3.976, 6.5], ["Ru", 0.0, 6.366, 6.5], ["Ru", 3.955, 8.757, 6.5], ["Ru", 2.637, 11.148, 6.5], ["Ru", 4.404, 2.96, 32.749], ["Ru", 0.888, 5.351, 32.749], ["Ru", 2.646, 7.741, 32.749], ["Ru", 4.404, 10.132, 32.749], ["Ru", 0.888, 12.522, 32.749], ["Ru", 2.646, 0.57, 32.749], ["Al", 3.525, 5.351, 32.749], ["Al", 0.009, 7.741, 32.749], ["Al", 1.767, 10.132, 32.749], ["Al", 3.525, 12.522, 32.749], ["Al", 0.009, 0.57, 32.749], ["Al", 1.767, 2.96, 32.749], ["Ru", 2.646, 4.155, 34.858], ["Ru", 4.404, 6.546, 34.858], ["Ru", 0.888, 8.937, 34.858], ["Ru", 2.646, 11.327, 34.858], ["Ru", 4.404, 13.718, 34.858], ["Ru", 0.888, 1.765, 34.858], ["Al", 1.767, 6.546, 34.858], ["Al", 3.525, 8.937, 34.858], ["Al", 0.009, 11.327, 34.858], ["Al", 1.767, 13.718, 34.858], ["Al", 3.525, 1.765, 34.858], ["Al", 0.009, 4.155, 34.858], ["Ru", 1.352, 13.579, 15.049], ["Ru", 5.23, 1.632, 15.054], ["Ru", 3.988, 3.954, 15.02], ["Ru", 2.597, 6.407, 15.055], ["Ru", 1.368, 8.681, 15.055], ["Ru", 5.225, 11.133, 15.025], ["Ru", 4.039, 13.458, 15.078], ["Ru", 2.586, 1.515, 15.045], ["Ru", 1.416, 3.938, 15.046], ["Ru", 5.206, 6.27, 15.054], ["Ru", 4.004, 8.793, 15.08], ["Ru", 2.551, 11.117, 15.043], ["Ru", -0.004, 0.026, 12.89], ["Ru", 3.95, 2.393, 12.866], ["Ru", 2.636, 4.805, 12.87], ["Ru", 1.306, 7.173, 12.873], ["Ru", 0.001, 9.564, 12.875], ["Ru", 3.933, 11.96, 12.884], ["Ru", 2.645, -0.004, 12.867], ["Ru", 1.311, 2.399, 12.874], ["Ru", 0.013, 4.781, 12.871], ["Ru", 3.958, 7.193, 12.891], ["Ru", 2.642, 9.573, 12.894], ["Ru", 1.312, 11.973, 12.88], ["Ru", 1.311, 13.539, 10.77], ["Ru", -0.003, 1.587, 10.759], ["Ru", 3.951, 3.977, 10.77], ["Ru", 2.637, 6.372, 10.771], ["Ru", 1.316, 8.758, 10.771], ["Ru", -0.002, 11.148, 10.775], ["Ru", 3.954, 13.535, 10.765], ["Ru", 2.634, 1.582, 10.765], ["Ru", 1.319, 3.976, 10.76], ["Ru", -0.004, 6.366, 10.764], ["Ru", 3.952, 8.761, 10.766], ["Ru", 2.632, 11.148, 10.764], ["Ti", 3.184, 5.324, 17.154], ["Ti", 0.636, 6.863, 17.222], ["Ti", 3.211, 8.175, 17.25], ["Ti", 0.635, 9.679, 17.176], ["Ti", 3.382, 11.069, 17.269], ["Ti", 0.661, 12.464, 17.165], ["Ti", 3.168, 13.979, 17.218], ["Ti", 0.604, 0.963, 17.23], ["Ti", 3.213, 2.49, 17.15], ["Ti", 0.457, 3.929, 17.191], ["Ti", 4.819, 5.36, 19.49], ["Ti", 2.235, 6.778, 19.515], ["Ti", 4.854, 8.261, 19.523], ["Ti", 2.217, 9.615, 19.514], ["Ti", 4.963, 11.088, 19.525], ["Ti", 2.218, 12.525, 19.504], ["Ti", 4.891, 13.893, 19.517], ["Ti", 2.256, 1.055, 19.515], ["Ti", 4.832, 2.467, 19.491], ["Ti", 2.197, 3.907, 19.499], ["Ti", 3.155, 5.347, 21.815], ["Ti", 0.591, 6.793, 21.804], ["Ti", 3.266, 8.202, 21.902], ["Ti", 0.622, 9.633, 21.849], ["Ti", 3.31, 11.073, 21.789], ["Ti", 0.701, 12.513, 21.904], ["Ti", 3.302, 13.95, 21.813], ["Ti", 0.618, 1.086, 21.789], ["Ti", 3.228, 2.487, 21.825], ["Ti", 0.541, 3.922, 21.795], ["Ti", 4.645, 5.352, 24.094], ["Ti", 2.178, 6.786, 24.071], ["Ti", 4.909, 8.174, 24.181], ["Ti", 2.18, 9.713, 24.165], ["Ti", 4.897, 11.039, 24.065], ["Ti", 2.487, 12.521, 24.141], ["Ti", 5.068, 14.019, 24.102], ["Ti", 2.282, 0.952, 24.106], ["Ti", 4.816, 2.497, 24.125], ["Ti", 2.07, 3.787, 24.104], ["Ru", 4.227, 13.641, 26.243], ["Ru", 0.89, 1.776, 26.125], ["Ru", 2.812, 4.247, 26.25], ["Ru", 4.476, 6.57, 26.205], ["Ru", 0.89, 8.933, 26.223], ["Ru", 2.58, 11.282, 26.232], ["Al", 3.513, 1.77, 26.522], ["Al", 0.145, 4.158, 26.497], ["Al", 1.794, 6.552, 26.655], ["Al", 3.524, 8.928, 26.512], ["Al", 5.26, 11.332, 26.65], ["Al", 1.624, 13.711, 26.505], ["Ru", 2.62, 0.569, 28.526], ["Ru", 4.428, 2.959, 28.518], ["Ru", 0.906, 5.333, 28.561], ["Ru", 2.67, 7.762, 28.581], ["Ru", 4.382, 10.11, 28.574], ["Ru", 0.869, 12.542, 28.567], ["Al", 1.793, 2.957, 28.479], ["Al", 3.561, 5.365, 28.538], ["Al", 0.038, 7.738, 28.519], ["Al", 1.738, 10.135, 28.523], ["Al", 3.492, 12.509, 28.531], ["Al", 5.252, 0.573, 28.479], ["Ru", 0.889, 1.765, 30.623], ["Ru", 2.653, 4.15, 30.63], ["Ru", 4.416, 6.546, 30.643], ["Ru", 0.888, 8.936, 30.643], ["Ru", 2.636, 11.329, 30.643], ["Ru", 4.397, 13.722, 30.632], ["Al", 0.01, 4.146, 30.665], ["Al", 1.776, 6.543, 30.672], ["Al", 3.527, 8.938, 30.69], ["Al", 0.001, 11.328, 30.67], ["Al", 1.765, 13.727, 30.668], ["Al", 3.526, 1.765, 30.647]]}, "run_times": ["r²SCAN relaxation of a bulk crystal, in our DFT code, 2 runs (2 atoms): 5 to 7 s each on 8 vCPUs (AMD EPYC).", "r²SCAN relaxation of a bulk crystal, in our DFT code (2 atoms): 8 s on 16 vCPUs (AMD EPYC).", "r²SCAN relaxation of the bulk crystals on their common plane lattice, in our DFT code (2 atoms): 138 s on 16 vCPUs (Intel Xeon).", "search for the stack's forms with the learned potentials PET-MAD-XS and PET-MAD, 2 runs (160 atoms): 818 to 1,131 s each on 16 vCPUs (AMD EPYC, Intel Xeon).", "r²SCAN relaxation of the stack, in our DFT code, 4 runs (160 atoms): 632 to 1,890 s each on 32 vCPUs (AMD EPYC, AMD EPYC 9755, Intel Xeon).", "r²SCAN single point, in our DFT code (160 atoms): 19,565 s on 32 vCPUs (Intel Xeon).", "r²SCAN relaxation of one of the parted halves, in our DFT code, 5 runs (60 to 100 atoms): 187 to 993 s each on 16 vCPUs (AMD EPYC, AMD EPYC 9755, Intel Xeon).", "r²SCAN single point, in our DFT code, 4 runs (60 to 100 atoms): 1,497 to 9,235 s each on 16 vCPUs (AMD EPYC 9755, Intel Xeon).", "PBEsol relaxation of a bulk crystal, in our DFT code (2 atoms): 10 s on 8 vCPUs (AMD EPYC).", "PBEsol relaxation of a bulk crystal, in our DFT code (2 atoms): 9 s on 16 vCPUs (AMD EPYC).", "PBEsol single point, in our DFT code, 2 runs (60 atoms): 295 to 881 s each on 16 vCPUs (AMD EPYC 9755, Intel Xeon).", "RPBE relaxation of a bulk crystal, in our DFT code (2 atoms): 7 s on 8 vCPUs (AMD EPYC).", "RPBE relaxation of a bulk crystal, in our DFT code (2 atoms): 11 s on 16 vCPUs (AMD EPYC).", "RPBE single point, in our DFT code, 2 runs (60 atoms): 269 to 831 s each on 16 vCPUs (AMD EPYC 9755, Intel Xeon).", "r²SCAN relaxation of one of the parted halves, in our DFT code, 2 runs (100 atoms): 28 to 33 s each on one H100.", "r²SCAN single point, in our DFT code, 3 runs (100 atoms): 79 to 213 s each on one H100.", "PBEsol single point, in our DFT code, 3 runs (100 to 160 atoms): 31 to 45 s each on one H100.", "RPBE single point, in our DFT code, 3 runs (100 to 160 atoms): 33 to 177 s each on one H100.", "r²SCAN single point, in our DFT code, in which at least one calculation stopped for want of memory: 642 s on 16 vCPUs (AMD EPYC).", "r²SCAN transmission in our DFT code (280 atoms): 159 s on one H100.", "PBEsol transmission in our DFT code (280 atoms): 137 s on one H100.", "LAK transmission in our DFT code (280 atoms): 188 s on one H100."]}